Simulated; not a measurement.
{"formula": "BiTaO4", "space_group": "Pnna", "property": "orbital make-up of the electronic states", "method": {"name": "r²SCAN, with Löwdin's projections of the states", "program": "our DFT code", "known_error": "In our tests on 61 crystals, our DFT code and VASP agreed within 0.05 eV on a centre and 1 point on a share nine times in ten, but another choice of orbitals often changes a share by 10 to 60% of itself, and typically moves a centre by 0.1 eV, or by 0.3 for an early metal's d and 0.7 for a metal's p."}, "notes": ["Our DFT code projects the states on free atoms' orbitals, made orthogonal by Löwdin's method, and our own script averages over energy, so counts and shares are approximate.", "A shell's centre is the mean energy of the middle 80% of its filled states, over all its element's atoms, and its marks are the means around their 10% and 90% points. Its count includes its share of the bonds, so a formally empty shell has one too.", "What a shell has below the lowest energy that is counted, as in the 2s bands of N, O and F, is left out, so its count can be short.", "Energies are from the valence-band top, and states are counted down to −12 eV, or −17 for Bi 6s. A shell may have gaps between its marks, so its centre is a mean and needn't be a level. Weight in a distant band can pull a mark far out, and the centre too.", "The shares of the highest filled and the lowest empty state are means over any states that are degenerate with them. Those within 0.3 eV can differ, since a flatter band nearby can outweigh that state.", "The rest of the states lies in shells that aren't named, such as most elements' outer s, or in no orbital, as between the atoms. Most metals' empty p shells aren't projected on, so their neighbours' counts and shares take in part of that weight.", "These states are calculated without spin–orbit coupling, which would split Bi 6p and Ta 5d.", "The remaining notes are on the crystal's structure and ground state.", "With spin–orbit coupling a gap in r²SCAN is usually too narrow, so it needn't be nearer the real one than the gap without."], "structure": {"cell": {"a": 5.66, "b": 11.8, "c": 4.984}, "sites": [["Bi", "4c", 0.25, 0, 0.2209], ["Ta", "4d", 0.6363, 0.25, 0.25], ["O", "8e", 0.0848, 0.0977, 0.9123], ["O", "8e", 0.1435, 0.6959, 0.0059]], "relaxed_in": "r²SCAN", "starting_structure": "a measured one from the Crystallography Open Database"}, "values": {"filled_shells": {"Bi 6s": {"electrons_per_atom": 1.7, "centre_eV": -7.94, "lower_mark_eV": -9.9, "upper_mark_eV": -1.2}, "Bi 6p": {"electrons_per_atom": 1.3, "centre_eV": -3.53, "lower_mark_eV": -5.2, "upper_mark_eV": -1.2}, "Ta 5d": {"electrons_per_atom": 2.3, "centre_eV": -3.68, "lower_mark_eV": -5.2, "upper_mark_eV": -1.7}, "O 2p": {"electrons_per_atom": 4.9, "centre_eV": -2.44, "lower_mark_eV": -4.9, "upper_mark_eV": -0.7}}, "shares_within_0.3_eV_of_the_valence_band_top_percent": {"O 2p": 93, "Bi 6s": 3, "Bi 6p": 2, "Ta 5d": 1, "the rest": 1}, "shares_within_0.3_eV_of_the_conduction_band_bottom_percent": {"Bi 6p": 50, "Ta 5d": 29, "O 2p": 10, "Bi 6s": 1, "the rest": 11}, "shares_of_the_highest_filled_state_percent": {"O 2p": 96, "Bi 6s": 1, "Bi 6p": 1, "Ta 5d": 1, "the rest": 1}, "shares_of_the_lowest_empty_state_percent": {"Bi 6p": 54, "Ta 5d": 26, "O 2p": 7, "Bi 6s": 1, "the rest": 12}}, "ground_state": {"method": "r²SCAN", "program": "our DFT code", "energy_above_hull_meV_per_atom": 0, "magnetic_order": "none"}, "notes_on_the_results": {"notes": ["The remaining notes are on the crystal's structure and ground state.", "Without spin–orbit coupling, a wide gap in r²SCAN of an oxide of Bi is typically within about 10% of the measured edge of absorption."]}, "run_times": {"this_property": ["Our DFT code, r²SCAN single point with density of states (24 atoms, 75 k-points, 550-point k-mesh for the density of states): 22 s on 16 vCPUs (AMD EPYC)."]}}